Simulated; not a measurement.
{"formula": "Cs3LiPu2Br9", "space_group": "P-3m1", "property": "magnetic ordering temperature, exchange couplings and magnons", "method": {"name": "r²SCAN linear response, with a classical Monte Carlo", "program": "The DFT code and UppASD 6.0.2", "known_error": "Our tests had too few crystals with such spins to give its error, but a weak ferromagnet's temperature can be over ten times too high."}, "notes": ["These values belong to the calculated collinear order, which may well not be the real one, and another order would have others.", "The spins are turned slightly, with all the electrons free to relax, and the energy is mapped on E = −Σ J e·e over pairs of unit vectors, so a positive J favours parallel spins.", "The response is on a k-mesh of 144 points, with 162 empty bands and a smearing of 0.1 eV.", "The response leaves out the U with which the crystal was relaxed.", "The Curie–Weiss temperature is much rougher than an ordering temperature, and can have the wrong sign where couplings compete.", "The remaining notes are on the crystal's structure and ground state.", "In our tests, r²SCAN+U put plutonium's dihalides, Pu₂Cl₅ and Pu₂Br₅ 40 to 110 meV per atom below mixtures of the metal and the trihalide. That is doubtful, since a study of the phase diagram of Pu and PuCl₃ found no lower chloride (Los Alamos report LADC-5728).", "The ground state's moments on plutonium are the spins alone, without the orbital moments that spin–orbit coupling brings. The real moments on plutonium, and their order, may be quite different, and in many such metals they vanish.", "r²SCAN+U can choose the wrong magnetic order, or give one to a crystal that really has none."], "caution": "Some of these results are doubtful; see the notes after them.", "structure": {"cell": {"a": 8.084, "c": 9.935}, "sites": [["Cs", "1a", 0, 0, 0], ["Cs", "2d", "1/3", "2/3", 0.3447], ["Li", "1b", 0, 0, 0.5], ["Pu", "2d", "1/3", "2/3", 0.8156], ["Br", "3e", 0.5, 0, 0], ["Br", "6i", 0.1598, 0.8402, 0.661]], "relaxed_in": "r²SCAN+U (U = 1 eV on Pu)", "starting_structure": "a calculated one from the Alexandria database"}, "values": {"curie_temperature_K": null}, "ground_state": {"method": "r²SCAN+U", "program": "dft", "energy_above_hull_meV_per_atom": 0, "magnetic_order": "ferromagnetic", "kind_of_order_is_decided_in_this_method": false}, "notes_on_the_results": {"notes": ["Because of the f moments of Pu, none of the figures below is given as a value.", "An oxide or a halide without a gap is often a false metal, whose couplings can be far from the real crystal's.", "In this calculation it is a metal. Its spins are Pu 5.49 μB, with what they induce around them. Spin–orbit coupling is left out, and the functional describes the f moments of Pu badly, so what follows may be far from the truth.", "The chief couplings in meV, each with the first atom's number of such neighbours: Pu–Pu +7.79 (2 at 5.93 Å), +0.44 (1 at 5.93 Å), +0.20 (1 at 7.82 Å), +0.06 (2 at 7.82 Å), +0.11 (2 at 8.08 Å), +0.05 (4 at 8.08 Å).", "All of one atom's couplings add up to: Pu +16.7 meV. The model fades them out between 7 and 14 Å, and each sum is of the faded ones, though the chief couplings are given whole. Pairs that the crystal's symmetry relates have different couplings in this order, which no Heisenberg model on a rigid lattice would give. One cause may be that the order strains the cell, so that the pairs' lengths differ from those listed by up to 0.03 Å. The couplings are therefore averaged for all but the magnons, and then add up to: Pu +16.7 meV.", "In the model this order is stable against every small turn, so no spiral, canting or other order lies lower.", "In a classical Monte Carlo (UppASD) it orders at 32 K, against 65 K in mean field. The Curie–Weiss temperature is +65 K.", "Magnons, by UppASD's linear spin-wave theory without anisotropy: their band is 12 meV wide, and the stiffness D of ħω = Dq² is 12 meV Å², the geometric mean of three principal values that run from 3.9 to 50. That is an exchange stiffness A of 0.09 pJ/m. The higher magnons would be broadened by the electrons' spin flips.", "The remaining notes are on the crystal's structure and ground state.", "The lowest calculated mixture of competing phases rests on the fitted energy of Pu, with which that metal's compounds can be off by 1 eV for each of its atoms. Alloys and other metal-rich compounds of Pu are left out in r²SCAN+U, and one of them might lower the mixture.", "The magnetic order is undecided, since the lowest states are too close to rank with confidence.", "An order of the f orbitals strains the crystal by up to 0.4% and shifts atoms by up to 0.03 Å, which is averaged out in the structure that is given.", "The ground state's Fermi level lies about 0.2 eV above a gap of about 0.9 eV, with 1 electron between them for every 15 atoms, and about 0.1 eV below a gap of about 0.6 eV, with 1 hole between them for every 15 atoms.", "The crystal comes out as a metal with its U, which suits insulators: a U favours moments, and an order of charges or orbitals that would open a gap can be missed."]}, "run_times": {"this_property": ["r²SCAN single point (15 atoms, 36 k-points, spin-polarised, light settings): 32 s on 16 vCPUs (Intel Xeon).", "r²SCAN single point with exchange couplings (15 atoms, 144 k-points, spin-polarised): 14 min on 32 vCPUs (Intel Xeon).", "UppASD, classical Heisenberg Monte Carlo temperature scan with the model's ground state and spin waves (2 spins and 46 couplings per cell, supercells of some thousands of spins): 23 s on 16 vCPUs (AMD EPYC).", "Together these used 8.0 vCPU-hours."]}}